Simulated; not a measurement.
{"formula": "Ru3Al2Sn", "space_group": "P4/mmm", "property": "Mössbauer parameters", "of": {"nucleus": "99Ru"}, "method": {"name": "r²SCAN", "program": "dft", "known_error": "In our tests its isomer shifts missed 11 measured ones by 0.06 mm/s on average, of a range of 1.9."}, "notes": ["The parameters are for atoms at rest. Velocities are for the γ ray of 89.4 keV. The coupling is eQVzz, for the excited level's tabulated quadrupole moment Q of +231 mb (Stone, IAEA, INDC(NDS)-0833, 2021). A site's number counts its element's sites in the structure's order.", "The isomer shift is against Ru metal, from the density at the nucleus by a straight line that is fitted to the measured shifts of 11 sites. Four of those are complex ions, which we calculated in salts of our own choice. We haven't compared this nucleus's calculated couplings with measured ones.", "Spin–orbit coupling is left out, which can move the gradients at and beside Sn. In our tests it moved some heavy elements' by next to nothing, and Bi's in Bi₂Se₃ by over half."], "structure": {"cell": {"a": 3.063, "c": 9.139}, "sites": [["Ru", "1a", 0, 0, 0], ["Ru", "2g", 0, 0, 0.3225], ["Al", "2h", 0.5, 0.5, 0.1569], ["Sn", "1d", 0.5, 0.5, 0.5]], "relaxed_in": "r²SCAN", "starting_structure": "a calculated one from the Alexandria database"}, "values": {"sites": {"Ru1": {"isomer_shift_mm_per_s": -0.44, "quadrupole_coupling_mm_per_s": -0.15, "Vzz_1e21_V_per_m2": -1.96, "asymmetry": 0, "Vzz_axis": "along c"}, "Ru2": {"isomer_shift_mm_per_s": -0.58, "quadrupole_coupling_mm_per_s": 0.07, "Vzz_1e21_V_per_m2": 0.87, "asymmetry": 0, "Vzz_axis": "along c (towards a neighbouring Ru)"}}, "mean_isomer_shift_mm_per_s": -0.53}, "ground_state": {"method": "r²SCAN", "program": "dft", "energy_above_hull_meV_per_atom": 29, "magnetic_order": "none"}, "notes_on_the_results": {"notes": ["At Ru2, a coarser mesh of k-points changes the quadrupole coupling by 0.01 mm/s.", "By Löwdin's projections, Ru1's d orbitals hold 7.62 electrons, and dxy + dx²−y² − (dxz + dyz)/2 − dz² is −0.01, with z along the axis of Vzz; Ru2's d orbitals hold 7.66 electrons, and dxy + dx²−y² − (dxz + dyz)/2 − dz² is +0.01, with z along the axis of Vzz. These counts move charge from anions to cations, so they compare only between sites with like neighbours, and to about 0.03 electron. A positive imbalance makes Vzz more positive, but uneven p orbitals, which aren't counted, often outweigh it."]}, "run_times": {"this_property": ["r²SCAN single point with electric field gradients (6 atoms, 4,704 k-points): 9 s on 16 vCPUs (AMD EPYC).", "r²SCAN single point with electric field gradients (6 atoms, 2,250 k-points): 15 s on 4 vCPUs (AMD EPYC).", "r²SCAN single point (6 atoms, 1,014 k-points): 11 s on 4 vCPUs (AMD EPYC).", "Together these used 4.1 vCPU-minutes."]}}